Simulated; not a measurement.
{"formula": "YSc3Zr2N6", "space_group": "C2/m", "property": "relaxed structure and formation energy", "method": {"name": "r²SCAN", "program": "dft", "known_error": "On compounds other than oxides and halides in our tests, it missed measured formation enthalpies by 0.06 eV per atom and volumes by 1.6% on average. Its competing phases and elements may have used any of our builds. Put on one zero, their energies agreed within 0.13 meV per atom in nine of ten, but about one magnetic run in fifty ended in another state."}, "notes": ["A learned potential took the relaxation's first steps, and DFT finished it. No distortion of lower symmetry was looked for, except any that an order of spins or orbitals brings, so the crystal may be unstable against one.", "The hull is built from a list of measured and predicted phases of these elements, in the same method. Most of those were relaxed by a learned potential and then loosely by DFT, which in a few left the potential's cell as it was.", "In our tests the cohesive energies of 22 transition metals missed by 0.4 eV per atom on average, and a compound carries its elements' errors in proportion.", "The states at the Fermi level are averaged over about 0.1 eV.", "A label such as Sc1 counts that element's sites, in the structure's order.", "Our list of phases has no other structure of this formula, so none was compared."], "structure": {"cell": {"a": 14.139, "b": 3.245, "c": 6.497, "beta": 102.99}, "sites": [["Y", "2a", 0, 0, 0], ["Sc", "2c", 0, 0, 0.5], ["Sc", "4i", 0.3328, 0, 0.1672], ["Zr", "4i", 0.333, 0, 0.6648], ["N", "4i", 0.1676, 0, 0.5831], ["N", "4i", 0.1714, 0, 0.0893], ["N", "4i", 0.4979, 0, 0.7368]], "relaxed_in": "r²SCAN", "before_relaxation": {"source": "a calculated one from the Alexandria database", "space_group": "C2/m", "cell": {"a": 14.208, "b": 3.265, "c": 6.53, "beta": 103.03}, "sites": [["Y", "2a", 0, 0, 0], ["Sc", "2c", 0, 0, 0.5], ["Sc", "4i", 0.3326, 0, 0.167], ["Zr", "4i", 0.3329, 0, 0.6649], ["N", "4i", 0.1674, 0, 0.5842], ["N", "4i", 0.1717, 0, 0.0883], ["N", "4i", 0.4981, 0, 0.7364]]}}, "values": {"formation_energy_eV_per_atom": -2.069, "energy_above_hull_meV_per_atom": 35, "cohesive_energy_eV_per_atom": 6.76, "band_gap_eV": 0.0, "states_at_fermi_level_per_eV_per_atom": 0.2, "unenhanced_sommerfeld_coefficient_mJ_per_K2_per_mol_of_atoms": 0.46, "density_g_per_cm3": 5.61, "volume_Å3_per_atom": 12.1, "magnetic_order": "none", "dimensions_of_bonding": 3, "is_polar": false, "nearest_neighbours_Å": {"Sc–N": 2.22, "Zr–N": 2.27, "Y–N": 2.35}, "neighbours": {"Y": "6 N (4 at 2.35 and 2 at 2.36 Å), 2 Y at 3.24 Å, 6 Sc at 3.25 Å and 4 Zr at 3.26 Å [YN₆ octahedron]", "Sc1": "6 N (4 at 2.24 and 2 at 2.31 Å), 4 Zr at 3.24 Å, 6 Sc (2 at 3.24 and 4 at 3.26 Å) and 2 Y at 3.25 Å [ScN₆ octahedron]", "Sc2": "6 N at 2.22 to 2.34 Å, 4 Zr (1 at 3.23, 2 at 3.24 and 1 at 3.26 Å), 6 Sc (2 at 3.24, 2 at 3.25 and 2 at 3.26 Å) and 2 Y at 3.25 Å [ScN₆ octahedron]", "Zr": "6 N (1 at 2.27, 3 at 2.28 and 2 at 2.29 Å), 6 Sc (1 at 3.23, 4 at 3.24 and 1 at 3.26 Å), 4 Zr at 3.24 Å and 2 Y at 3.26 Å [ZrN₆ octahedron]", "N1": "3 Zr at 2.28 Å and 3 Sc (2 at 2.29 and 1 at 2.31 Å)", "N2": "3 Sc (1 at 2.22 and 2 at 2.32 Å), 2 Zr at 2.29 Å and 1 Y at 2.36 Å", "N3": "3 Sc (2 at 2.24 and 1 at 2.34 Å), 1 Zr at 2.27 Å and 2 Y at 2.35 Å"}, "lowest_mixture_of_other_formulas": [{"formula": "Sc2ZrN3", "space_group": "Immm", "share_of_atoms": 0.6, "formation_energy_eV_per_atom": -2.145, "structure_is_from": "Alexandria"}, {"formula": "ScZrN2", "space_group": "P4/mmm", "share_of_atoms": 0.2, "formation_energy_eV_per_atom": -2.106, "structure_is_from": "OQMD"}, {"formula": "Y5ZrN6", "space_group": "C2/m", "share_of_atoms": 0.2, "formation_energy_eV_per_atom": -1.976, "structure_is_from": "Alexandria"}], "energy_above_that_mixture_meV_per_atom": 35}, "notes_on_the_results": {"notes": ["Through its 6 N, Y shares edges with 2 Y, 6 Sc and 4 Zr, and corners with 6 Sc. Through its 6 N, Sc1 shares edges with 2 Y, 6 Sc and 4 Zr, and corners with 4 Y and 2 Zr. Through its 6 N, Sc2 shares edges with 2 Y, 6 Sc and 4 Zr, and corners with 1 Y and 5 Zr. Through its 6 N, Zr shares edges with 2 Y, 6 Sc and 4 Zr, and corners with 6 Sc.", "The formation energy is relative to hcp Y (ferromagnetic in r²SCAN, unlike the real metal; the moments lower that metal by about 40 meV per Y atom), hcp Sc (ferromagnetic in r²SCAN, unlike the real metal; the moments lower that metal by about 40 meV per Sc atom), ω-Zr (lower in r²SCAN than its usual form) and N₂ molecules.", "No lower state came from starting with parallel spins."]}, "run_times": {"relaxation_and_ground_state": ["The learned potential PET-MAD, first guess at the structure, which DFT may not use (12 atoms): 13 s on 4 vCPUs (Intel Xeon).", "r²SCAN single point, 2 runs (12 atoms): 10 s (240 k-points, light settings) and 11 s (80 k-points, spin-polarised) on 4 vCPUs (AMD EPYC).", "r²SCAN single point, 3 runs (12 atoms): from 6 s (240 k-points, spin-polarised, light settings) to 11 s (648 k-points) on 16 vCPUs (AMD EPYC), summing to 23 s.", "r²SCAN relaxation, 2 runs (12 atoms): 10 s (288 k-points, 5 steps) and 23 s (648 k-points, 4 steps) on 16 vCPUs (AMD EPYC).", "r²SCAN single point with band energies (12 atoms, 288 k-points, bands at 404 k-points): 14 s on 16 vCPUs (AMD EPYC).", "Together these used 21 vCPU-minutes."]}}